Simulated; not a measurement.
{"fragment": "CH2CHCHCH2O", "formula": "C4H6O", "face": "Ru(10-15)", "about": "Part of a network of reactions for the thermal atomic layer deposition of Ru on itself. The slab was cut from the crystal at rev-vdW-DF2's lattice (a = 2.711, c = 4.276 Å), and is 7.2 Å thick, with its lowest 50% of atoms held. It has narrow (0001) terraces, between steps of both close-packed sorts. In rev-vdW-DF2's tests of this slab with Cl, CO and an adatom, a finer k-mesh than the energies' moved an energy of adsorption by up to 0.01 eV (0.6%), a wider cell (where the site was the same) by 0.01 eV (0.6%), and more held layers by 0.13 eV (7.0%), where the percentages are of those energies' mean size.", "method": "Plane-wave PAW DFT. rev-vdW-DF2 made the structures and vibrations, from starts that learned potentials proposed, and r²SCAN+rVV10, optB88-vdW and RPBE are single points on those structures. optB88-vdW is close kin to rev-vdW-DF2, so their agreement shows little, and RPBE has no dispersion, so it binds large fragments too weakly. A star marks what is adsorbed. Each fragment is alone in its cell on a clean face, where a film that grows is crowded and rough. Energies are electronic, with no zero-point energy unless they say so. The slab is Ru80, with its lowest 40 atoms held, in a cell of 1.35 nm² by 25 Å, with a dipole correction. Its k-mesh is 2×2 shifted for structures and 3×3 for energies, which are extrapolated from a Gaussian smearing of 0.2 eV. Each energy had a search for lower electronic states. rev-vdW-DF2's also tested for a magnet, and the other methods have spin only where it found one. Free molecules and solids were relaxed in rev-vdW-DF2 too, in cells and meshes of their own, and each method has one cutoff for them and the slab. Atoms count as bonded within 1.22 times the sum of their covalent radii plus 0.1 Å, and hollows of different stacking aren't told apart. Wavenumbers are with the slab held still, so by the reduced mass the stretch of a bond to one of its atoms is too low, by up to about half where that atom is much the lighter.", "search": "The learned potential PET-MAD relaxed 112 starts, which were made by docking it at random sites. It then tried 96 changes to the lowest. Another learned potential relaxed 144 more starts. DFT relaxed 5 of the proposed structures.", "known_errors": ["Against 9 binding energies of H, O and small molecules on Ru, Rh and Ir, derived from measurements, the mean absolute error was 0.33 eV (29% of the mean size) in rev-vdW-DF2, 0.49 (43%) in r²SCAN+rVV10, 0.33 (29%) in optB88-vdW and 0.29 (25%) in RPBE. In rev-vdW-DF2, all of them were too strong. RPBE's error is mostly that of NH₃ and two alkanes, which it binds too weakly or not at all. In rev-vdW-DF2, 7 differences between them of over 0.2 eV (0.61 on average) were 25% off, and 100% had the right sign. So rev-vdW-DF2 missed our pass mark (0.2 eV and 25%, with differences under 50% off and 85% right in sign). Trends between faces are barely tested. No measured case had a halogen, a precursor or a large ligand, or was on Mo or a compound.", "A random 75 early fragments were searched again, about three times as hard and from another seed. In rev-vdW-DF2 that found a state over 0.1 eV lower (3% of a mean formation energy) in 6 of them, by at most 0.8 eV. The larger ones among them had had about 50 to 65 starts on PET-MAD, where later ones have 112."], "first_starts_that_became_something_else_on_PET-MAD": {"CH2CHCHCHO* + H*": 14, "CH2CHCHCO* + 2 H*": 3, "CHCHCHCH2O* + H*": 2, "cyclo[CH(CHCH2)CH2O]*": 1, "others": 1}, "formation_energy_eV": {"reaction": "4 CH4(g) + H2O(g) → CH2CHCHCH2O* + 6 H2(g)", "rev-vdW-DF2": 2.04, "r²SCAN+rVV10": 2.29, "optB88-vdW": 1.99, "RPBE": 3.7, "range": "1.71 eV, 68% of their mean size (0.30 eV without RPBE)", "signs": "agree"}, "in_rev-vdW-DF2": {"bonded": "C to 1 Ru (×3); O to 1 Ru", "bonds_to_the_slab_Å": {"C1–Ru(s)": [2.12], "C4–Ru(s)": [2.43], "C6–Ru(s)": [2.13], "O11–Ru(s)": [1.9]}, "own_bonds_Å": {"C1–C4": 1.45, "C4–C6": 1.44, "C6–C8": 1.52, "C8–O11": 1.43}, "bader_charge_e": -0.67, "bader_charges_e": {"C1": -0.17, "C4": -0.11, "C6": -0.14, "C8": 0.51, "O11": -0.94}, "work_function_eV": {"clean": 4.87, "with_it": 4.58}, "d_band_centre_of_the_bonded_atoms_when_clean_eV": -1.32, "largest_move_of_a_slab_atom_Å": 0.1, "wavenumbers_cm-1": "60 97 115 163 266 283 389 412 468 495 509 631 828 869 890 904 941 960 1038 1127 1176 1197 1260 1314 1386 1419 1431 2876 2908 2978 2987 3036 3058", "poses_and_their_eV_above_it_on_the_structures_mesh": [["C to 1 Ru (×3); O to 1 Ru", 0.0], ["C to 1 Ru (×2); C to 2 Ru; O to 2 Ru", 0.16], ["C to 1 Ru (×3); O to 2 Ru", 0.35]], "structure_Å": "C1 0.00 0.00 1.86; H2 -1.09 -0.11 1.81; H3 0.33 0.85 2.47; C4 0.77 -1.22 1.99; H5 1.78 -1.12 2.41; C6 0.26 -2.55 1.85; H7 -0.83 -2.65 1.74; C8 0.94 -3.70 2.56; H9 0.41 -3.93 3.50; H10 1.98 -3.43 2.80; O11 0.95 -4.91 1.80; Ru(s) 0.79 0.28 -0.09; Ru(s) 1.08 -2.40 -0.11; Ru(s) 1.32 -5.06 -0.06"}, "run_times": ["a search for a fragment's poses with the learned potential PET-MAD (91 atoms): 586 s on 16 vCPUs (AMD EPYC).", "relaxations with a learned potential, and not DFT (91 atoms): 34 s on one shared H100.", "rev-vdW-DF2 relaxation of a slab, 6 runs (80 to 91 atoms): 45 to 1,120 s each on 16 vCPUs (AMD EPYC, Intel Xeon).", "rev-vdW-DF2 single point on a slab, with a search for lower electronic states, 3 runs (80 to 91 atoms): 31 to 870 s each on 16 vCPUs (AMD EPYC, Intel Xeon).", "r²SCAN+rVV10 single point on a slab, with a search for lower electronic states, 2 runs (80 to 91 atoms): 170 to 687 s each on 16 vCPUs (AMD EPYC, Intel Xeon).", "optB88-vdW single point on a slab, with a search for lower electronic states, 2 runs (80 to 91 atoms): 45 to 93 s each on 16 vCPUs (AMD EPYC).", "RPBE single point on a slab, with a search for lower electronic states, 2 runs (80 to 91 atoms): 39 to 51 s each on 16 vCPUs (AMD EPYC).", "rev-vdW-DF2 force constants of an adsorbate by finite differences in the DFT code, 2 runs (91 atoms): 1,007 to 2,238 s each on 16 vCPUs (AMD EPYC)."]}